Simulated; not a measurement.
{"material": "amorphous InGaZnO₄", "defect": "In vacancy", "method": "These results are calculated by density functional theory, in the hybrid HSE06 unless a key names another functional. The film is modelled by 6 periodic cells, with no surface, which were chosen from 8 for a low energy and a wide gap. First the learned potential PET-MAD-S 1.6 quenched them from the melt at about 60 K/ps, with springs to keep hot anions from pairing. r²SCAN then aged each by keeping whichever of over 100 local disturbances lowered it, and r²SCAN+rVV10 relaxed it to zero stress. Plain r²SCAN then relaxed its atoms once more. Each site is a random In atom of a cell. The film only relaxes about the defect, and isn't melted or annealed with it. The search can move the defect by a bond or more, and to another place at each charge. Our plane-wave PAW DFT code relaxed each charge at fixed volume and spin, first in r²SCAN (500 eV) from distorted starts and from the neighbouring charges' structures, and then in HSE06 (450 eV) from the best of those, at the k-point (¼, ¼, ¼), with Γ too for the band edges. Spin–orbit coupling and zero-point motion are left out. Charged cells have Kumagai and Oba's correction, and vertical levels that of Gake et al., both in our own code, with the film's dielectric constants from perturbation theory in r²SCAN, at Γ in one to three of its cells.", "known_error": "In our tests, mostly on vacancies, H and main-group guests in oxides and nitrides, a site's thermodynamic level in HSE06 moved by 0.05 eV in VASP at the same structures (root mean square), by 0.2 in a cell four times as large, and by 0.2 with 60% more starts, which moved a mean of six sites by 0.1. Most hardly moved, and a few by 1 eV or more. Those starts moved HSE06's vertical levels by 0.4 eV, and formation energies in both HSE06 and r²SCAN by 0.2, apart from two sites in Si₃N₄. Where we compared them, HSE06's gaps of such cells lay from about 1.5 eV under measured ones (SiO₂ and AlN) to about 1 over (Nb₂O₅), so whether a level near an edge is in a real film's gap isn't settled.", "check_against_measurements": "In HSE06, eleven vertical levels in amorphous oxides were 0.9 eV from measured absorption, photoemission and detrapping energies (root mean square), which misses our bar of 0.6, though an absorption also has the attraction that these leave out. The error in a change was 1.2 eV, against 2.1 for predicting none. HSE06's thermodynamic levels in two silicate glasses failed against redox potentials in melts: under 80% of pairs were in order, and changes were worse than predicting none. A melt compensates each charge and these cells don't, and the errors follow the defect's charge, by about 1 eV for each unit.", "definitions": "A level is the Fermi level at which two relaxed charges are equal in energy, whatever barrier lies between them. A vertical level keeps the atoms of its first charge, and has no attraction between electron and hole. Each method's edges are its own highest filled and lowest empty levels of the same cell with nothing added. They can be tail states, and they and the film's own traps can lie on the miscoordinated atoms that a fast quench leaves. U is the level at which a charge gains an electron less that at which it loses one. It is given only at sites where every carrier is on or beside the defect, so its mean needn't be the difference of the mean levels. A carrier counts as spread if under about half of it lies in a sphere of 15 atoms' volume. So small a cell can't hold a shallow, hydrogen-like state. A state with no unpaired electron is spin-restricted. Each method has its own state of each charge, which is the lowest that it found, except that one with a spread carrier has to be 0.7 eV lower to count, and one with a carrier trapped elsewhere 0.5 eV. Charges that weren't tried can be lower, as the film itself can trap further carriers. A bond is any contact within 0.45 Å of the covalent radii's sum that no third atom bridges at over 80°. Formation energies have the Fermi level at the method's own valence edge, and exchange atoms with tetragonal In. They leave out what the glass itself gained, where undoing the defect shows a gain. An atom's spin or share is that in its Voronoi cell.", "charges_tried": ["−1", "−2", "−3"], "site": "1 of 6", "place_angstrom": [0.57, 8.9, 2.4], "bonds_of_the_In_that_was_there_in_r2scan": "O at 2.09, O at 2.13, O at 2.17, O at 2.20, O at 2.25 Å", "the_host_cells_atoms_by_number_of_bonds_in_r2scan": {"Ga": {"4": 6, "5": 8, "6": 1}, "In": {"5": 6, "6": 9}, "O": {"2": 1, "3": 20, "4": 38, "5": 1}, "Zn": {"4": 11, "5": 3, "6": 1}}, "structure_before_relaxing_made_from_the_r2scan_host": {"lattice_angstrom": [[10.942, -0.154, -0.306], [-0.154, 10.827, 0.158], [-0.302, 0.157, 10.75]], "positions_angstrom": {"Ga1": [3.92, 10.62, 8.98], "Ga2": [4.67, 2.75, 1.48], "Ga3": [8.18, 0.43, 5.32], "Ga4": [5.01, 9.77, 6.33], "Ga5": [0.41, 10.18, 9.8], "Ga6": [4.98, 7.7, 8.51], "Ga7": [7.88, 6.59, 10.1], "Ga8": [2.89, 10.76, 1.01], "Ga9": [5.82, 5.01, 3.67], "Ga10": [0.45, 5.38, 10.34], "Ga11": [8.26, 3.6, 6.56], "Ga12": [8.92, 6.56, 2.73], "Ga13": [6.26, 7.88, 3.9], "Ga14": [7.44, 6.81, 6.64], "Ga15": [8.37, 9.06, 1.46], "In16": [-0.2, 1.94, 5.29], "In17": [5.55, 2.37, 5.08], "In18": [5.66, 10.84, 2.97], "In19": [5.35, 5.43, 0.11], "In20": [1.69, 7.91, 7.05], "In21": [1.86, 0.28, 6.72], "In22": [2.35, 1.67, 3.27], "In23": [3.07, 6.03, 2.58], "In24": [0.12, 4.09, 2.6], "In25": [2.75, 7.51, -0.29], "In26": [2.45, 4.02, 5.53], "In27": [7.82, 9.44, 8.82], "In28": [8.68, 3.73, 10.2], "In29": [10.15, 1.23, 0.97], "O30": [9.84, 9.07, 9.24], "O31": [10.08, 5.34, 3.38], "O32": [4.79, 6.64, 4.02], "O33": [7.09, 9.92, 10.76], "O34": [3.82, 6.34, 9.24], "O35": [3.52, 3.52, 7.54], "O36": [9.29, 3.31, 8.1], "O37": [1.39, 9.42, 11.23], "O38": [9.79, 8.13, 3.26], "O39": [4.58, 4.26, 5.17], "O40": [9.6, 5.67, 9.81], "O41": [1.33, 4.12, 9.21], "O42": [6.87, 3.57, 4.03], "O43": [8.33, 0.29, 7.45], "O44": [0.33, 1.56, 7.42], "O45": [2.93, 1.9, 1.26], "O46": [1.66, 6.07, 0.93], "O47": [4.3, 7.04, 1.15], "O48": [4.81, 9.42, 4.46], "O49": [6.53, 3.07, 7.01], "O50": [3.78, 11.0, 7.17], "O51": [2.11, 4.25, 3.4], "O52": [8.77, 2.26, 5.42], "O53": [2.21, -0.34, 2.62], "O54": [9.93, 10.03, 1.48], "O55": [2.04, 1.89, 5.3], "O56": [8.43, 5.36, 6.09], "O57": [6.29, 0.52, 5.81], "O58": [7.02, 4.96, 10.36], "O59": [2.82, 0.84, 9.75], "O60": [5.72, 6.28, 7.21], "O61": [6.14, 7.41, 10.08], "O62": [4.22, 3.69, 10.53], "O63": [6.76, 8.94, 2.45], "O64": [2.45, 5.96, 6.43], "O65": [1.06, 6.87, 9.0], "O66": [7.18, 8.17, 5.47], "O67": [4.83, 4.52, 2.15], "O68": [5.95, 9.24, 7.88], "O69": [6.26, 1.79, 1.43], "O70": [7.18, 6.3, 3.23], "O71": [4.48, 1.68, 3.42], "O72": [1.47, 9.47, 5.53], "O73": [0.13, 1.08, 10.25], "O74": [8.47, 7.42, 11.72], "O75": [7.66, 0.65, 3.5], "O76": [-0.36, 7.47, 6.56], "O77": [9.75, 10.63, 5.23], "O78": [3.97, 8.96, 9.68], "O79": [1.44, 9.65, 8.36], "O80": [11.18, 1.84, 2.84], "O81": [5.44, 1.08, 9.13], "O82": [4.58, 10.18, 1.33], "O83": [0.31, 4.06, 5.92], "O84": [2.0, 7.68, 3.3], "O85": [8.15, 7.33, 8.29], "O86": [9.11, 3.06, 1.6], "O87": [3.84, 8.24, 6.88], "O88": [8.72, 1.49, -0.64], "O89": [0.32, 3.55, 0.58], "Zn90": [0.23, 3.51, 7.78], "Zn91": [1.79, 2.4, -0.31], "Zn92": [9.68, 1.3, 8.42], "Zn93": [5.19, 4.44, 7.19], "Zn94": [7.72, 2.47, 2.73], "Zn95": [6.65, 0.99, 10.67], "Zn96": [2.66, 5.19, 8.29], "Zn97": [6.65, 1.21, 7.69], "Zn98": [10.31, 8.85, 5.02], "Zn99": [5.57, 8.6, 0.63], "Zn100": [10.29, 5.62, 5.32], "Zn101": [4.0, 2.49, 9.1], "Zn102": [2.89, 9.17, 4.14], "Zn103": [4.2, 6.64, 5.83], "Zn104": [10.15, 7.34, 8.29]}}, "gap_in_hse06_ev": 2.77, "gap_in_r2scan_ev": 1.57, "levels": [{"charges": "−1/−2", "above_valence_edge_in_hse06_ev": 2.06, "below_conduction_edge_in_hse06_ev": 0.71, "above_valence_edge_in_r2scan_ev": 0.89}, {"charges": "−2/−3", "above_valence_edge_in_hse06_ev": 1.54, "below_conduction_edge_in_hse06_ev": 1.23, "above_valence_edge_in_r2scan_ev": 0.75}, {"charges": "−1/−3", "above_valence_edge_in_hse06_ev": 1.8, "below_conduction_edge_in_hse06_ev": 0.97, "above_valence_edge_in_r2scan_ev": 0.82}], "vertical_levels": [{"from_charge": "−2", "to_charge": "−3", "above_valence_edge_in_hse06_ev": 3.45, "below_conduction_edge_in_hse06_ev": -0.68, "notes_on_hse06": ["Here it lies within the conduction band."]}], "u_by_charge_in_hse06_ev": {"−2": -0.52}, "states_in_hse06": [{"charge": "−1", "unpaired_electrons": 0, "carriers": "on or beside the defect", "lowest_of_the_charges_tried_at_fermi_levels": "below 1.80 eV", "formation_energy_in_r2scan_ev": 7.23, "correction_included_in_hse06_ev": 0.4, "new_bonds_between_anions": ["O38–O66 at 1.45 Å"], "other_minima": [{"uncorrected_energy_over_this_in_hse06_ev": 0.81, "unpaired_electrons": 2}], "unpaired_electrons_tried_in_either_method": [0, 2], "starts": {"HSE06": 3, "r²SCAN": 24}, "largest_force_ev_per_angstrom": 0.025, "relaxed_positions_of_atoms_that_moved_over_0.15_angstrom": {"Ga6": [5.03, 7.62, 8.34], "Ga12": [8.74, 6.46, 2.74], "Ga13": [6.15, 7.82, 3.69], "In29": [10.11, 1.08, 1.12], "O31": [10.16, 5.52, 3.31], "O37": [1.61, 9.46, 11.12], "O38": [8.83, 7.74, 4.26], "O39": [4.51, 4.12, 5.07], "O46": [1.82, 6.07, 0.9], "O48": [5.11, 9.27, 4.47], "O53": [2.3, -0.19, 2.57], "O54": [9.69, 10.05, 1.95], "O58": [7.15, 4.98, 10.52], "O62": [4.37, 3.73, 10.43], "O66": [7.63, 7.86, 5.06], "O68": [6.13, 8.99, 7.54], "O70": [6.99, 6.19, 2.91], "O72": [1.31, 9.47, 5.55], "O75": [7.49, 0.71, 3.56], "O78": [4.11, 8.95, 9.53], "O82": [4.64, 10.26, 1.19], "O84": [2.26, 7.28, 3.84], "Zn93": [5.13, 4.54, 6.96], "Zn98": [10.27, 8.89, 5.21], "Zn102": [1.97, 9.09, 3.7], "Zn103": [3.56, 7.02, 5.32]}}, {"charge": "−2", "unpaired_electrons": 1, "carriers": "on or beside the defect", "formation_energy_in_r2scan_ev": 8.13, "correction_included_in_hse06_ev": 1.06, "atoms_with_most_spin": [{"atom": "O38", "spin": 0.76, "from_where_the_vacancy_was_made_angstrom": 2.8, "bonds": "Ga at 1.89, Zn at 1.96 Å"}, {"atom": "O66", "spin": 0.21, "from_where_the_vacancy_was_made_angstrom": 5.2, "bonds": "Ga at 1.83, Ga at 1.87 Å"}], "other_minima": [{"uncorrected_energy_over_this_in_hse06_ev": 0.1, "unpaired_electrons": 1}, {"uncorrected_energy_over_this_in_hse06_ev": 0.18, "unpaired_electrons": 1}], "unpaired_electrons_tried_in_either_method": [1], "starts": {"HSE06": 3, "r²SCAN": 17}, "largest_force_ev_per_angstrom": 0.042, "relaxed_positions_of_atoms_that_moved_over_0.15_angstrom": {"O31": [10.18, 5.45, 3.32], "O32": [4.99, 6.57, 4.11], "O37": [1.58, 9.48, 11.14], "O38": [9.22, 8.1, 3.61], "O48": [5.06, 9.31, 4.49], "O53": [2.37, -0.22, 2.61], "O54": [9.75, 10.08, 1.82], "O66": [7.54, 8.01, 5.3], "O68": [6.03, 9.1, 7.68], "O70": [7.14, 6.23, 3.0], "O72": [1.3, 9.46, 5.55], "O75": [7.51, 0.69, 3.57], "O82": [4.65, 10.28, 1.2], "O84": [2.32, 7.25, 3.87], "Zn93": [5.13, 4.56, 6.98], "Zn102": [2.04, 9.07, 3.75], "Zn103": [3.65, 7.0, 5.35]}}, {"charge": "−3", "unpaired_electrons": 0, "lowest_of_the_charges_tried_at_fermi_levels": "above 1.80 eV", "formation_energy_in_r2scan_ev": 8.88, "correction_included_in_hse06_ev": 1.95, "other_minima": [{"uncorrected_energy_over_this_in_hse06_ev": 0.19, "unpaired_electrons": 0}], "unpaired_electrons_tried_in_either_method": [0], "starts": {"HSE06": 2, "r²SCAN": 12}, "largest_force_ev_per_angstrom": 0.014, "relaxed_positions_of_atoms_that_moved_over_0.15_angstrom": {"Ga9": [6.04, 5.06, 3.59], "Ga12": [9.15, 6.52, 2.44], "Ga13": [7.09, 7.73, 3.87], "In18": [5.55, 10.7, 3.07], "In23": [3.1, 5.85, 2.5], "O30": [9.83, 9.21, 9.14], "O31": [10.38, 5.49, 3.25], "O32": [5.6, 6.62, 4.42], "O37": [1.56, 9.48, 11.12], "O38": [9.09, 8.08, 3.41], "O48": [4.55, 9.61, 4.55], "O51": [2.14, 4.11, 3.37], "O53": [2.41, -0.28, 2.61], "O54": [9.77, 10.2, 1.82], "O60": [5.82, 6.29, 7.38], "O66": [7.48, 8.27, 5.58], "O70": [7.41, 6.1, 2.8], "O74": [8.62, 7.54, 11.56], "O75": [7.49, 0.64, 3.61], "O82": [4.69, 10.28, 1.23], "O84": [2.7, 7.2, 3.95], "Zn93": [5.14, 4.57, 7.01], "Zn98": [10.23, 8.86, 4.81], "Zn102": [2.64, 9.12, 3.96], "Zn103": [4.0, 6.91, 5.4], "Zn104": [10.2, 7.51, 8.2]}}]}